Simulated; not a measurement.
{"formula": "W2MoS6", "space_group": "P-6m2", "property": "Pockels effect", "method": {"name": "r²SCAN perturbation theory for χ⁽²⁾, the Raman tensors and the Born charges, and r²SCAN+rVV10 finite displacements for the vibrations at Γ, in a clamped cell at 0 K and at low optical frequency", "program": "The DFT code, with our own scripts for combining those by Veithen, Gonze and Ghosez's formula", "known_error": "In our tests on three crystals whose gaps in r²SCAN are under 1.5 eV, CdSe's r was 0.9 times the measured one, GaAs's 1.4 times, and CuCl's had the wrong sign."}, "notes": ["r is in Voigt's notation, with x along a and z along c. Symmetry gives the entries that aren't listed, and all change sign in the inverted crystal.", "Each largest value is over all polarisations of the light and directions of the field. The field's sense, which isn't given, is the one that makes r positive, and its parts' signs follow that.", "A field E changes the refractive index n by −n³rE/2.", "The values leave out spin–orbit coupling."], "caution": "The crystal's structure or ground state is in some doubt; see the notes after the results.", "structure": {"cell": {"a": 3.17, "c": 19.291}, "sites": [["W", "2g", 0, 0, 0.3231], ["Mo", "1c", "1/3", "2/3", 0], ["S", "2g", 0, 0, 0.0807], ["S", "2h", "1/3", "2/3", 0.2421], ["S", "2h", "1/3", "2/3", 0.4041]], "relaxed_in": "r²SCAN+rVV10", "starting_structure": "a calculated one from the Alexandria database"}, "values": {"largest_r_pm_per_V": 0.28, "largest_n3r_pm_per_V": 13.7, "largest_n3r_over_the_permittivity_along_the_field_pm_per_V": 1.06, "of_the_largest_r": {"light_polarised": "along a", "field": "at θ = 90° from z and φ = 90° from x", "electrons_part_pm_per_V": 0.29, "ions_part_pm_per_V": -0.01, "clamped_permittivity_along_the_field": 13.4, "vibrations_that_give_most": [{"frequency_cm-1": 385, "part_pm_per_V": -0.04, "kinetic_energy": "60% on S and 40% on Mo"}, {"frequency_cm-1": 356, "part_pm_per_V": 0.03, "kinetic_energy": "74% on S and 26% on W"}]}, "of_the_largest_n3r_over_the_permittivity": {"light_polarised": "along a", "field": "at θ = 50° from z and φ = 90° from x", "refractive_index": 3.647, "r_pm_per_V": 0.21, "electrons_part_pm_per_V": 0.22, "ions_part_pm_per_V": -0.01, "clamped_permittivity_along_the_field": 9.79, "vibrations_that_give_most": [{"frequency_cm-1": 385, "part_pm_per_V": -0.03, "kinetic_energy": "60% on S and 40% on Mo"}, {"frequency_cm-1": 356, "part_pm_per_V": 0.03, "kinetic_energy": "74% on S and 26% on W"}]}, "r_pm_per_V": {"r22": 0.28}, "electrons_parts_pm_per_V": {"r22": 0.29}, "ions_parts_pm_per_V": {"r22": -0.01}, "refractive_indices_for_light_polarised": {"across c": 3.647, "along c": 2.21}}, "ground_state": {"method": "r²SCAN+rVV10", "program": "dft", "energy_above_hull_meV_per_atom": 8, "magnetic_order": "none"}, "notes_on_the_results": {"notes": ["The electrons' response keeps r²SCAN's own gap, which is about 1.3 eV on its k-mesh, though a mesh can miss the band edges. The cell is clamped, as above its acoustic resonances, so the part that a piezoelectric strain adds is left out.", "The product n³r is largest for about the same light and field as r.", "The remaining notes are on the crystal's structure and ground state.", "In a separate calculation of its elastic constants at 0 K, a strain lowered the structure's energy, so it came out mechanically unstable. These values are for it undistorted.", "At its size, the gap in r²SCAN+rVV10 is typically 20 to 40% too narrow, by our tests, and can be under half the real one."]}, "run_times": {"this_property": ["r²SCAN DFPT Raman tensors and χ⁽²⁾ with their ground state (9 atoms, 98 k-points, 288-point k-mesh for the density and further k-points of its own for the field's response): 99 s on 16 vCPUs (Intel Xeon).", "r²SCAN+rVV10 finite-difference Γ-point phonons with their ground state (9 atoms, 162 k-points): 26 s on 16 vCPUs (AMD EPYC).", "r²SCAN DFPT permittivity and Born charges with their ground state (9 atoms, 162 k-points, further k-points of its own for the field's response): 47 s on 16 vCPUs (Intel Xeon).", "Together these used 46 vCPU-minutes."]}}